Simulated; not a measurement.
{"formula": "Sr2UAmO6", "space_group": "P2_1/c", "property": "relaxed structure and formation energy", "method": {"name": "r²SCAN+U (U = 1 eV on uranium)", "program": "dft", "known_error": "On oxides and halides of Ce and uranium in our tests, it missed measured formation enthalpies by 0.04 eV per atom on average."}, "notes": ["DFT took every step of the relaxation. No distortion of lower symmetry was looked for, except any that an order of spins or orbitals brings, so the crystal may be unstable against one.", "The values with spin–orbit coupling rest on a further run, with no atom moved and the spins started along c. All the others leave it out.", "The hull is built from a list of measured and predicted phases of these elements, in the same method. Most of those were relaxed by a learned potential and then loosely by DFT, which in a few left the potential's cell as it was.", "The energies of the metals with a U, and of O₂, F₂ and Cl₂, each have a shift that is fitted to measured formation enthalpies.", "The density takes Am's mass number as 243.", "A label such as O1 counts that element's sites, in the structure's order.", "Our list of phases has no other structure of this formula, so none was compared.", "Nearly all the compounds of Am from which the hull is built are copies of like elements' compounds, so a missing competing phase is likelier than usual.", "A partly filled 5f shell has several states in r²SCAN, and a calculation can end in one that is up to 0.1 eV per atom above the lowest, with another gap and another ranking of the magnetic orders. In our tests against measurement, r²SCAN bound trivalent americium too weakly, by about 0.8 eV for each Am atom, and tetravalent by 0.4. So it can make americium divalent where it really isn't.", "Its two gaps alone don't show whether spin–orbit coupling has inverted the bands.", "The formation energy isn't corrected for spin–orbit coupling.", "With spin–orbit coupling a gap in r²SCAN+U is usually too narrow, unless the bands are inverted, so it needn't be nearer the real one than the gap without.", "r²SCAN+U can choose the wrong magnetic order, or give one to a crystal that really has none."], "caution": "Some of these results are doubtful; see the notes after them.", "structure": {"cell": {"a": 6.02, "b": 6.167, "c": 10.484, "beta": 125.22}, "sites": [["Sr", "4e", 0.2648, 0.0465, 0.7519], ["U", "2a", 0, 0, 0], ["Am", "2d", 0.5, 0, 0.5], ["O", "4e", 0.1306, 0.0502, 0.2397], ["O", "4e", 0.2564, 0.7138, 0.0652], ["O", "4e", 0.3397, 0.1924, 0.0527]], "relaxed_in": "r²SCAN+U (U = 1 eV on uranium)", "before_relaxation": {"source": "a guess, made by putting other elements into another crystal's structure, with its cell estimated from like compounds, by learned potentials and a fit to DFT's volumes", "space_group": "P2_1/c", "cell": {"a": 5.988, "b": 6.158, "c": 10.433, "beta": 124.9}, "sites": [["Sr", "4e", 0.2656, 0.048, 0.7519], ["U", "2a", 0, 0, 0], ["Am", "2d", 0.5, 0, 0.5], ["O", "4e", 0.1298, 0.0457, 0.2371], ["O", "4e", 0.2517, 0.7154, 0.0625], ["O", "4e", 0.3403, 0.1909, 0.0526]]}}, "values": {"formation_energy_eV_per_atom": -3.415, "energy_above_hull_meV_per_atom": 0, "band_gap_eV": 0.56, "gap_is_direct": true, "least_direct_gap_eV": 0.56, "density_g_per_cm3": 7.86, "volume_Å3_per_atom": 15.9, "magnetic_order": "ferromagnetic", "kind_of_order_is_decided_in_this_method": true, "net_moment_μB_per_formula_unit": 7.0, "band_gap_with_spin_orbit_eV": 0.29, "dimensions_of_bonding": 3, "is_polar": false, "nearest_neighbours_Å": {"U–O": 2.14, "Am–O": 2.33, "Sr–O": 2.5}, "neighbours": {"Sr": "8 O at 2.50 to 3.15 Å [1 more O at 3.64 Å]", "U": "6 O (2 at 2.14 and 4 at 2.18 Å) [UO₆ octahedron]", "Am": "6 O (2 at 2.33, 2 at 2.34 and 2 at 2.35 Å) [AmO₆ octahedron, angles 85 to 95°]", "O1": "1 U at 2.18 Å, 1 Am at 2.34 Å and 2 Sr at 2.50 and 2.60 Å", "O2": "1 U at 2.18 Å, 1 Am at 2.35 Å and 3 Sr (1 at 2.51, 1 at 2.79 and 1 at 3.15 Å)", "O3": "1 U at 2.14 Å, 1 Am at 2.33 Å and 3 Sr (1 at 2.53, 1 at 2.87 and 1 at 3.05 Å)"}, "shortest_distances_of_other_pairs_Å": {"Sr–Am": 3.51, "Sr–U": 3.53}, "lowest_mixture_of_other_formulas": [{"formula": "Sr4U2O9", "space_group": "P2_1/c", "share_of_atoms": 0.75, "formation_energy_eV_per_atom": -3.45, "structure_is_from": "the Materials Project"}, {"formula": "Am2O3", "space_group": "Ia-3", "share_of_atoms": 0.25, "formation_energy_eV_per_atom": -3.304}], "energy_above_that_mixture_meV_per_atom": -2}, "notes_on_the_results": {"notes": ["Through its 8 O, Sr shares faces with 1 U and 1 Am, edges with 4 Sr, 2 U and 2 Am, and corners with 6 Sr, 1 U and 1 Am. Through its 6 O, U shares faces with 2 Sr, edges with 4 Sr, and corners with 2 Sr and 6 Am. Through its 6 O, Am shares faces with 2 Sr, edges with 4 Sr, and corners with 2 Sr and 6 U.", "The formation energy is relative to fcc Sr (ferromagnetic in r²SCAN, unlike the real metal; the moments lower that metal by about 8 meV per Sr atom), uranium's fitted energy, distorted double hcp Am (antiferromagnetic in r²SCAN, unlike the real metal) and O₂'s fitted energy.", "The relaxed crystal is itself among the listed phases, one built by analogy with a form of Sr₂CaUO₆.", "The moments on uranium and americium are the spins alone, without the orbital moment, which opposes the spin and is usually as large or larger. The real moments on uranium and americium, and their order, may be quite different, or they may vanish.", "Uranium and americium have no stable isotopes, so this crystal is radioactive.", "Occupations of the f shells' natural orbitals, out of 1 for each spin, with U = 1 eV on uranium: U, majority 1.00, 0.26, 0.23, 0.22, 0.09, 0.08 × 2 and minority 0.18, 0.16 × 2, 0.08, 0.07 × 2, 0.00. These 5f orbitals are found without spin–orbit coupling, which would mix them, so the real states are combinations of them.", "The electrons with a U may settle in several states, and this is the lowest that a search found in this cell.", "The band gap is direct, at Γ. Both edges of the gap belong to the majority spin. r²SCAN puts the filled 5f levels of americium too high and the empty ones too low, so the real gap may be much wider than r²SCAN's, as it was by 1.5 to 2 eV in our tests of three dioxides."]}, "run_times": {"relaxation_and_ground_state": ["r²SCAN+U single point, 7 runs (20 atoms, spin-polarised): from 77 s (18 k-points, light settings) to 5.0 min (32 k-points, light settings) on 4 vCPUs (Intel Xeon), summing to 18 min.", "r²SCAN+U single point, 19 runs (spin-polarised): from 32 s (20 atoms, 36 k-points, light settings) to 7.7 min (40 atoms, 60 k-points) on 16 vCPUs, summing to 37 min.", "r²SCAN+U search for the lowest filling of the orbitals, 2 runs (20 atoms, 8 k-points, spin-polarised, light settings): 71 s to 5.9 min each on 4 vCPUs (Intel Xeon).", "r²SCAN+U relaxation (20 atoms, 75 k-points, spin-polarised, 8 steps): 4.6 min on 16 vCPUs (Intel Xeon).", "r²SCAN+U single point with band energies, 3 runs (20 atoms, spin-polarised): from 47 s (36 k-points, bands at 18 k-points) to 3.2 min (120 k-points, bands at 140 k-points) on 16 vCPUs (Intel Xeon), summing to 5.9 min.", "r²SCAN+U+SOC single point with band energies, 2 runs (20 atoms, 36 k-points): 7.1 min (bands at 18 k-points) and 23 min (with a search for the band edges over many further k-points) on 16 vCPUs (Intel Xeon).", "Together these used 22 vCPU-hours."]}}